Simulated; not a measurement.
{"series": "H–P pairs in conductors", "what_changes": "the host", "about": "These values are gathered from the members' own records, and the series may have further members that aren't given here. A pair of members is compared in the methods that have both. The methods disagree on it if two put it in opposite orders, each by more than any stated margin, and it's otherwise too close to tell if one is within that margin. Signs are counted likewise. A percentage is null where the mean size is within the margin. Agreement between methods doesn't show that they're right.", "quantities": [{"quantity": "the greatest binding energy among the forms calculated, positive where the two attract, in eV", "methods_and_checks": ["Plane-wave PAW DFT in VASP 6.6.1, at 0 K and with no zero-point energy, in one periodic supercell of the ideal crystal. The learned potential PET-MAD proposed starts, and r²SCAN relaxed them. PBEsol and RPBE are single points on those structures, scaled to each one's own volume, and might themselves prefer others. All three share r²SCAN's corrections for a denser k-mesh and for elastic images. Against five measured pairs of substitutional metals in Cu and Ag, r²SCAN's mean error is 0.03 eV (29%), and it missed our mark on their differences, so close members may be out of order. It binds six measured pairs with interstitial guests in Nb and Ta 8 to 80% too weakly, which met our mark for two interstitials, and missed it for an interstitial with a substitutional guest. Compounds haven't been checked. In three tests in Al and Cu, a larger cell moved r²SCAN's values by 0.001 to 0.08 eV (2 to 60%)."], "members": [{"member": "Cu, with H (between the sites) and P (in place of Cu)", "note": "r²SCAN's are 3.16 Å apart.", "r²SCAN": -0.013, "PBEsol": -0.018, "RPBE": 0.005}, {"member": "Mo, with H (between the sites) and P (in place of Mo)", "note": "r²SCAN's are 2.91 Å apart. Its own record lists doubts.", "r²SCAN": 0.055, "PBEsol": 0.06, "RPBE": 0.063}], "agreement": {"margin": 0.02, "all methods": {"on_each_member's_sign": {"agree": 1, "disagree": 0, "too_close_to_tell": 1}, "on_each_pair's_order": {"agree": 1, "disagree": 0}}, "PBEsol against r²SCAN": {"on_each_member's_sign": {"agree": 1, "disagree": 0, "too_close_to_tell": 1}, "on_each_pair's_order": {"agree": 1, "disagree": 0}, "mean_difference": 0.0, "mean_absolute_difference_as_percent_of_the_mean_size": 14.7, "mean_absolute_difference_in_changes_between_members_as_percent_of_their_mean_size": 14.7}, "RPBE against r²SCAN": {"on_each_member's_sign": {"agree": 1, "disagree": 0, "too_close_to_tell": 1}, "on_each_pair's_order": {"agree": 1, "disagree": 0}, "mean_difference": 0.013, "mean_absolute_difference_as_percent_of_the_mean_size": 38.2, "mean_absolute_difference_in_changes_between_members_as_percent_of_their_mean_size": 14.7}}}, {"quantity": "the binding energy of the closest form calculated (r²SCAN's lowest of any within 0.15 Å of the least distance), positive where the two attract, in eV", "methods_and_checks": ["Plane-wave PAW DFT in VASP 6.6.1, at 0 K and with no zero-point energy, in one periodic supercell of the ideal crystal. The learned potential PET-MAD proposed starts, and r²SCAN relaxed them. PBEsol and RPBE are single points on those structures, scaled to each one's own volume, and might themselves prefer others. All three share r²SCAN's corrections for a denser k-mesh and for elastic images. Against five measured pairs of substitutional metals in Cu and Ag, r²SCAN's mean error is 0.03 eV (29%), and it missed our mark on their differences, so close members may be out of order. It binds six measured pairs with interstitial guests in Nb and Ta 8 to 80% too weakly, which met our mark for two interstitials, and missed it for an interstitial with a substitutional guest. Compounds haven't been checked. In three tests in Al and Cu, a larger cell moved r²SCAN's values by 0.001 to 0.08 eV (2 to 60%)."], "members": [{"member": "Cu, with H (between the sites) and P (in place of Cu)", "note": "r²SCAN's are 2.39 Å apart.", "r²SCAN": -0.303, "PBEsol": -0.302, "RPBE": -0.196}, {"member": "Mo, with H (between the sites) and P (in place of Mo)", "note": "r²SCAN's are 2.08 Å apart. Its own record lists doubts.", "r²SCAN": -0.122, "PBEsol": -0.086, "RPBE": -0.066}], "agreement": {"margin": 0.02, "all methods": {"on_each_member's_sign": {"agree": 2, "disagree": 0}, "on_each_pair's_order": {"agree": 1, "disagree": 0}}, "PBEsol against r²SCAN": {"on_each_member's_sign": {"agree": 2, "disagree": 0}, "on_each_pair's_order": {"agree": 1, "disagree": 0}, "mean_difference": 0.0185, "mean_absolute_difference_as_percent_of_the_mean_size": 8.7, "mean_absolute_difference_in_changes_between_members_as_percent_of_their_mean_size": 19.3}, "RPBE against r²SCAN": {"on_each_member's_sign": {"agree": 2, "disagree": 0}, "on_each_pair's_order": {"agree": 1, "disagree": 0}, "mean_difference": 0.0815, "mean_absolute_difference_as_percent_of_the_mean_size": 38.4, "mean_absolute_difference_in_changes_between_members_as_percent_of_their_mean_size": 28.2}}}]}